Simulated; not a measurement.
{"formula": "Sc6As3P2Te", "space_group": "C2/m", "property": "optical response and colour of a metal", "method": {"name": "r²SCAN", "program": "dft", "known_error": "In our tests on 21 metals, its reflectance near 633 nm missed the measured one by 4 percentage points in the median, but by 19 to 28 in copper, TiN and AuAl₂, and in an earlier test by 38 in VN."}, "notes": ["The spectrum is that of independent particles, without local fields or spin–orbit coupling. The free electrons' damping isn't calculated, but taken as 0.1 eV. The transitions between bands are smeared by 0.1 eV, and their lifetimes, which would smooth peaks and dips, are left out.", "A reflectance is a flat surface's at normal incidence, and the colour is that of its mirror reflection in daylight. They and ε are means over polarisations. The film is free-standing and has that mean ε, and the sunlight is AM1.5G. The sphere is far smaller than the wavelength, and a value for a range is a mean over photon energy.", "The lowest plasmon is taken as the first energy at which ε₁ rises through zero with an ε₂ under 2, or under 5 if that zero is sharp. The strongest peak of energy loss can lie far higher. Over 8 eV ε₁ often grazes zero, so the plasmon can be many eV wide, and another zero could have counted. Its energy hasn't been tested against measurement."], "structure": {"cell": {"a": 16.886, "b": 3.878, "c": 7.793, "beta": 103.11}, "sites": [["Sc", "4i", 0.1701, 0, 0.0795], ["Sc", "4i", 0.1761, 0, 0.596], ["Sc", "4i", 0.4956, 0, 0.227], ["As", "2a", 0, 0, 0], ["As", "4i", 0.3369, 0, 0.6674], ["P", "4i", 0.3322, 0, 0.1652], ["Te", "2c", 0, 0, 0.5]], "relaxed_in": "r²SCAN", "starting_structure": "a calculated one from the Alexandria database"}, "values": {"unscreened_plasma_energy_of_free_electrons_eV": 3.2, "least_unscreened_plasma_energy_over_polarisations_eV": 3.05, "polarisation_of_plasmon_and_onset": "in the direction in which the crystal conducts best", "lowest_plasmon_eV": 17.31, "interband_onset_eV": 0.7, "reflectance_percent": {"450 nm": 40, "550 nm": 40, "633 nm": 39, "650 nm": 39}, "permittivity_at_633_nm": {"ε1": 10, "ε2": 11}, "interband_ε2": {"0.5 eV": 1.5, "0.75 eV": 1.7, "1 eV": 4.3, "1.25 eV": 8.5, "1.5 eV": 9.9, "2 eV": 12, "3 eV": 12, "5 eV": 9.4}, "colour_CIELAB": {"L*": 69, "a*": 0, "b*": 0, "C*": 0}, "sunlight_absorbed_by_an_opaque_piece_percent": 61, "daylight_through_a_10_nm_film_percent": 34, "width_of_hyperbolic_range_eV": 0.0, "absorption_of_a_small_sphere_in_water_um2_per_um3": {"400 to 700 nm": 11, "700 to 1350 nm": 4.6}, "mean_interband_ε2_from_800_to_2500_nm": 5.2}, "ground_state": {"method": "r²SCAN", "program": "dft", "energy_above_hull_meV_per_atom": 36, "magnetic_order": "none"}, "notes_on_the_results": {"notes": ["The free electrons' plasma energy is 3.20 eV (3.4 along b, 3.2 at 44° from a and 3.0 at 31° from c). The plasmon is given for light polarised in the direction in which the crystal conducts best. That polarisation's ε₁ first rises through zero at 0.78 eV, but with an ε₂ of 4.3 that is too damped to count as a plasmon. With such a loss a zero counts only if its width is under a fifth of its energy, and this one's width is 0.17 eV, which depends on the assumed damping. The lowest zero that is sharp, or has little loss, is the plasmon at 17.31 eV.", "Up to 8 eV, the mean ε₂ of the transitions between bands has local peaks of 12 at 3.3 eV and 7.4 at 6.9 eV. For light polarised in the direction in which the crystal conducts best, the ε₂ of the transitions between bands first reaches 1 at 0.70 eV. A clear window, in which it stays under 1 just above the plasmon, is looked for only where the plasmon lies under 5 eV.", "Between 0.5 and 5 eV, a small sphere of it in water absorbs with its most prominent peak at 0.72 eV, where its cross-section for each volume is 17 μm² per μm³ and ε is −3.8 + 4.2i for the polarisation that absorbs most. By 5 eV that cross-section has risen further, to 52. The sphere's plasmon needs ε₁ near −3.5 and a small ε₂.", "From 6.07 eV to 6.67 eV, ε₁ is negative for one polarisation and positive for another, and that is the widest of several such stretches. But to count as hyperbolic it has to be larger in size than ε₂ in both, and no such range is 0.05 eV wide. Within that stretch it comes nearest at 6.51 eV, where ε is −0.38 + 6.0i nearly perpendicular to the bc plane and 0.41 + 6.4i at 9° from c."]}, "run_times": {"this_property": ["r²SCAN single point with independent-particle optics (12 atoms, 270 k-points, 171 bands, k·p interpolation between the k-points): 64 s on 16 vCPUs (AMD EPYC)."]}}